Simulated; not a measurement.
{"formula": "Ag2GaBS4", "space_group": "I-4", "property": "second-order optical susceptibility", "method": {"name": "r²SCAN perturbation theory to third order, for the electrons at low frequency with the ions held", "program": "The DFT code, with our own scripts for the figures over directions", "known_error": "In our tests on 17 crystals with gaps over 1.5 eV in r²SCAN, a main entry was typically 15% from the one measured with infrared light and at worst 3 times it, in NaNO₂, and small entries were far rougher."}, "notes": ["The response has local fields but no excitons, and keeps r²SCAN's own gap, which is about 2.2 eV on its k-mesh, though a mesh can miss the band edges.", "d is half of χ⁽²⁾, in Voigt's notation with x, y and z along a, b and c. Symmetry, and Kleinman's at low frequency, gives the entries that aren't listed, and all change sign in the inverted crystal.", "A powder's d is Kurtz and Perry's root mean square over orientations, which ignores phase matching. The largest d is a size, without its sign.", "The remaining notes are on the crystal's structure and ground state.", "r²SCAN puts Cu's and Ag's filled d levels too high, so such a compound's gap is typically 0.6 to 1.1 eV too narrow, and can close."], "values": {"powder_d_pm_per_V": 20.0, "largest_d_with_pump_and_harmonic_polarised_alike_pm_per_V": 27.3, "light_polarised_for_that_d": "at θ = 55° from z and φ = −21° from x", "d_pm_per_V": {"d31": -17.9, "d14": 15.5}, "refractive_indices_for_light_polarised": {"across c": 2.609, "along c": 2.526}, "miller_ratio_pm_per_V": 0.11}, "structure": {"cell": {"a": 5.611, "c": 9.543}, "sites": [["Ag", "2a", 0, 0, 0], ["Ag", "2c", 0, 0.5, 0.25], ["Ga", "2b", 0, 0, 0.5], ["B", "2d", 0, 0.5, 0.75], ["S", "8g", 0.1853, 0.2802, 0.637]], "relaxed_in": "r²SCAN", "starting_structure": "a calculated one from the Alexandria database"}, "ground_state": {"method": "r²SCAN", "program": "dft", "energy_above_hull_meV_per_atom": 20, "magnetic_order": "none"}, "notes_on_the_results": {"notes": ["Miller's ratio is the powder's d over the cube of the mean linear susceptibility. The run bounds its own numerical error at 0.01 pm/V in an entry of d."]}, "run_times": {"this_property": ["r²SCAN DFPT Raman tensors and χ⁽²⁾ with their ground state (8 atoms, 4×4×4 k-mesh, 8×8×8 k-mesh for the density and further k-points of its own for the field's response): 2.2 min on 16 vCPUs (AMD EPYC)."]}}